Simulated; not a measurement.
{"what": "The passage of one Hf atom through monolayer 1H-MoSe₂ with O in place of one Se of the upper face.", "series": ["Metals through monolayer 1H-MoSe₂ with O in place of one Se of the upper face (the metal changes)", "Hf through openings in monolayer 1H-MoSe₂ (the opening changes)", "Hf through sheets with O in place of one chalcogen of the upper face (the sheet changes)"], "method": "Plane-wave PAW DFT in our DFT code, with a smooth cutoff about 540 eV, Gaussian smearing of 0.01 eV, a dipole correction and a search for lower electronic states at each minimum and top. Structures, and every value that names no other method, are from r²SCAN+rVV10 on Γ alone, at its own lattice constant. The values of HSE06+rVV10, rev-vdW-DF2, RPBE are single points at those structures, and not their own minima or saddles. HSE06's rVV10 has our DFT code's own fitted damping. RPBE has no dispersion. Each value under energies includes the change that r²SCAN+rVV10 gave on a Γ-centred 3×3 k-mesh. The periodic cell is neutral, with one guest, and the sheet free-standing, with no substrate, metal film or field. Energies are static, with no zero-point or thermal terms, and with collinear spin and no spin–orbit coupling.", "search": "The learned potential PET-MAD-S 1.6 proposed the structures: it dropped the atom on up to ten spots of each face (or of one, where they're alike) and put it at 16 random places in the sheet, all within 2.5 Å of the defect's middle, and relaxed 14 ways through, of which 2 had their minima relaxed in DFT. The minima and tops given here were then relaxed in r²SCAN+rVV10, with every atom free and the cell fixed, the tops by a climbing elastic band. The atom was also dropped into the widest channel in r²SCAN+rVV10 itself. The path is the lowest over all those hops, which may be joined through copies by symmetry. Hops that looked far lower than the highest weren't climbed. No search was made for a path on which one of the sheet's atoms goes on in the guest's place, so a lower route may exist.", "lab_check": "The barriers are unchecked, as we found no measured one for a metal's passage through a known opening. Against related measurements, mostly on supported sheets or bulk crystals, r²SCAN+rVV10 missed two of our marks. Taking a top under the free atom's energy plus 0.3 eV as passable, it gave 4 of 5 reported outcomes (3 of them inferred with DFT's help), but not the only one that was blocked, Au at bilayer silica. For K on graphene it gave a binding 46% (0.46 eV) stronger, and a height just over 7% lower, than those on graphite, against marks of 25% and 7%. It met our marks on 6 bond lengths in graphene's holes (1.2% off on average; 4 are EXAFS fits of N-doped carbon powders) and on adatoms' sites and magnetism (5 of 6 right, but not Co's site).", "known_errors": "The search can miss a lower path or minimum. A second one, with other random starts and twice the effort, moved 5 of 58 random cases' barriers by over 0.1 eV: one down by 0.4 eV (53%), and four up by 8 to 14%. Another learned potential led DFT to a barrier over 0.1 eV lower in 2 of 27 (by 4 to 5%), and to such a deeper minimum in 1 of 28 (by 7% of its binding). Cells about twice as large moved 10 barriers by 0.05 eV on average (1.5% of their mean, but 45% of the smallest), and their binding energies by up to 7%, though the cases that depend most on the k-mesh weren't among them. In 4 cases VASP, on the same structures, differed by up to 0.02 eV in the barrier (at most 8%) and up to 0.13 eV in the binding energy (29% of that one).", "definitions": "A minimum counts if the guest has pulled none of the sheet's atoms from its place and lies within 3.3 Å of the defect's axis, or else only where no other was found. A landing is the lowest such one that an atom dropped from that side relaxed into, which can lie within the sheet, or at which the proposed paths stopped at over 2.2 Å from the middle on that side, if the way from there has the same top. A barrier is the path's top over that landing, so it leaves out the energy to get away again afterwards. The binding energy is the free atom's and the empty sheet's, less that of the deepest minimum that counts, which needn't lie on the path. A height is over the sheet's middle plane, as that lies about the atom. The solid metal is hcp Hf.", "empty_sheet": {"cell": "Mo27Se53O1", "unstrained_lattice_constant_A": 3.304, "faces_are_alike": false, "widest_straight_channel_radius_to_the_nuclei_A": 1.83, "cell_moment_muB": {"r²SCAN+rVV10": 0.0, "HSE06+rVV10": 0.0, "rev-vdW-DF2": 0.0, "RPBE": 0.0}, "highest_filled_and_lowest_empty_level_from_the_upper_vacuum_eV": {"r²SCAN+rVV10": [-5.63, -4.09], "HSE06+rVV10": [-5.86, -3.95]}, "about": "This is the lowest form that was found from starts near the plain cut. One whose atoms have hopped to other sites could be lower.", "largest_move_as_the_opening_relaxed_A": 0.25}, "free_atom_moment_muB": {"r²SCAN+rVV10": 2.0, "HSE06+rVV10": 2.0, "rev-vdW-DF2": 2.0, "RPBE": 2.0}, "outcome": "On the way from below the atom meets a trap, out of which it has to climb about 1.8 eV in r²SCAN+rVV10, more than the barrier from that side. The highest hop stays outside the sheet, on one face, so the crossing itself is easier than the barrier. A negative barrier means that those single points put the top's structure under the landing's, so that they show no barrier at that structure. In r²SCAN+rVV10 the opening holds the atom 2.3 eV more tightly than the perfect sheet does, so getting away costs more than passing. In its deepest minimum the guest has taken the site of one Mo, which it has pushed 2.1 Å away. That minimum still counts, as that atom keeps at least half of its bonds.", "energies": {"barrier_from_above_eV": {"r²SCAN+rVV10": 1.93, "HSE06+rVV10": 2.16, "rev-vdW-DF2": 1.85, "RPBE": 1.58}, "barrier_from_below_eV": {"r²SCAN+rVV10": 0.01, "HSE06+rVV10": 0.03, "rev-vdW-DF2": 0.0, "RPBE": -0.05}, "binding_energy_eV": {"r²SCAN+rVV10": 4.64, "HSE06+rVV10": 4.52, "rev-vdW-DF2": 4.38, "RPBE": 3.74}, "top_over_the_free_atom_eV": {"r²SCAN+rVV10": -2.6, "HSE06+rVV10": -2.57, "rev-vdW-DF2": -2.45, "RPBE": -1.8}, "top_over_the_deepest_minimum_eV": {"r²SCAN+rVV10": 2.04, "HSE06+rVV10": 1.96, "rev-vdW-DF2": 1.93, "RPBE": 1.94}, "deepest_minimum_over_the_solid_metal_eV": {"r²SCAN+rVV10": 2.05}, "top_over_the_solid_metal_eV": {"r²SCAN+rVV10": 4.09}, "deepest_minimum_over_an_adatom_on_the_perfect_sheet_eV": {"r²SCAN+rVV10": -2.32, "HSE06+rVV10": -2.31, "rev-vdW-DF2": -2.27, "RPBE": -2.27}, "top_over_an_adatom_on_the_perfect_sheet_eV": {"r²SCAN+rVV10": -0.28, "HSE06+rVV10": -0.36, "rev-vdW-DF2": -0.34, "RPBE": -0.33}}, "agreement": {"barrier_from_above": "The 4 functionals span 0.58 eV (30% of r²SCAN+rVV10's value), and agree on the sign.", "binding_energy": "The 4 functionals span 0.90 eV (19% of r²SCAN+rVV10's value), and agree on the sign.", "top_over_the_free_atom": "The 4 functionals span 0.80 eV (31% of r²SCAN+rVV10's value), and agree on the sign."}, "rates": {"about": "log₁₀ of the passages a second of an atom at the upper landing, by Arrhenius's law with an assumed, and not calculated, attempt frequency of 10¹³ per second. It leaves out getting away on the far side, and the atom's leaving by easier ways.", "at_100_C": {"r²SCAN+rVV10": -13.1, "HSE06+rVV10": -16.2, "rev-vdW-DF2": -12.0, "RPBE": -8.3, "spread_in_decades": 7.8}, "at_400_C": {"r²SCAN+rVV10": -1.4, "HSE06+rVV10": -3.2, "rev-vdW-DF2": -0.9, "RPBE": 1.2, "spread_in_decades": 4.3}}, "landing_from_above": {"height_A": 2.15, "nearest_neighbours_A": {"O": [1.88], "Se": [2.62, 2.62], "Mo": [2.63, 3.4, 3.4]}, "guest_hirshfeld_moment_muB": 0.42, "guest_bader_charge_e": 1.63, "sheet_bonds_opened": ["Mo–O from 2.06 to 3.28 Å"], "largest_move_of_a_sheet_atom_A": 0.79, "cell_moment_muB": {"r²SCAN+rVV10": 2.0, "HSE06+rVV10": 2.0, "rev-vdW-DF2": 2.0, "RPBE": 2.0}, "highest_filled_and_lowest_empty_level_from_the_upper_vacuum_eV": {"r²SCAN+rVV10": [-4.32, -3.91], "HSE06+rVV10": [-4.56, -3.76]}}, "landing_from_below": {"height_A": -2.61, "nearest_neighbours_A": {"Se": [2.39, 2.53, 2.53], "Mo": [2.71]}, "guest_hirshfeld_moment_muB": 0.44, "guest_bader_charge_e": 1.42, "sheet_bonds_opened": ["Mo–Se from 2.54 to 3.69 Å"], "largest_move_of_a_sheet_atom_A": 1.05, "cell_moment_muB": {"r²SCAN+rVV10": 2.0, "HSE06+rVV10": 2.0, "rev-vdW-DF2": 2.0, "RPBE": 2.0}, "highest_filled_and_lowest_empty_level_from_the_upper_vacuum_eV": {"r²SCAN+rVV10": [-4.63, -4.19], "HSE06+rVV10": [-4.91, -4.05]}}, "deepest_minimum": {"height_A": -0.54, "nearest_neighbours_A": {"O": [2.25], "Se": [2.54, 2.56, 2.57, 2.68], "Mo": [2.59, 3.18, 3.24, 3.28, 3.36, 3.36, 3.37]}, "guest_hirshfeld_moment_muB": 0.0, "guest_bader_charge_e": 1.8, "sheet_bonds_opened": ["Mo–Se from 2.54 to 4.36 Å", "Mo–Se from 2.52 to 4.94 Å", "Mo–Se from 2.52 to 3.81 Å", "Mo–Se from 2.52 to 3.81 Å", "Mo–Se from 2.55 to 3.20 Å"], "sheet_bonds_made": ["Mo–Se from 4.05 to 2.55 Å"], "largest_move_of_a_sheet_atom_A": 2.1, "cell_moment_muB": {"r²SCAN+rVV10": 0.0, "HSE06+rVV10": 0.0, "rev-vdW-DF2": 0.0, "RPBE": 0.0}, "highest_filled_and_lowest_empty_level_from_the_upper_vacuum_eV": {"r²SCAN+rVV10": [-5.5, -4.41], "HSE06+rVV10": [-5.72, -4.21]}}, "top_of_the_path": {"height_A": -2.57, "nearest_neighbours_A": {"Se": [2.38, 2.55, 2.55], "Mo": [2.7]}, "guest_hirshfeld_moment_muB": 0.48, "guest_bader_charge_e": 1.44, "sheet_bonds_opened": ["Mo–Se from 2.54 to 3.86 Å"], "largest_move_of_a_sheet_atom_A": 1.26, "cell_moment_muB": {"r²SCAN+rVV10": 2.0, "HSE06+rVV10": 2.0, "rev-vdW-DF2": 2.0, "RPBE": 2.0}, "highest_filled_and_lowest_empty_level_from_the_upper_vacuum_eV": {"r²SCAN+rVV10": [-4.68, -4.18], "HSE06+rVV10": [-4.98, -4.05]}, "energy_of_bending_the_sheet_alone_eV": 3.48}, "lower_minimum_with_an_atom_of_the_sheet_out_of_its_place": {"under_the_deepest_that_counts_eV": 0.87, "height_A": 1.86, "from_the_axis_A": 0.78, "nearest_neighbours_A": {"O": [1.82], "Mo": [2.73, 2.73, 3.19], "Se": [2.73, 2.73]}, "sheet_bonds_opened": ["Mo–O from 2.06 to 3.59 Å", "Mo–O from 2.06 to 3.58 Å"]}, "path": {"about": "From above to below, in r²SCAN+rVV10, without the finer mesh. Energies count from the landing from above, and the images' include the smearing's entropy.", "steps": [{"minimum_eV": 0.0, "height_A": 2.15, "nearest_neighbours_A": {"O": [1.88], "Se": [2.62, 2.62], "Mo": [2.63, 3.4, 3.4]}}, {"hop": "climbed", "top_eV": 0.82, "images_height_A": [2.15, 1.73, 1.22, 0.77, 0.16, -0.0, 0.15], "images_eV": [0.0, 0.25, 0.72, 0.82, 0.31, 0.2, 0.46], "images_cell_moment_muB": [2.0, 0.0, 0.0, 0.0, 0.0, 0.0, 0.0], "its_dips_relaxed": [{"minimum_eV": 0.15, "height_A": -0.06, "nearest_neighbours_A": {"O": [1.99], "Se": [2.52, 2.83, 2.83, 2.95, 2.95], "Mo": [2.54, 2.88, 2.88, 3.4, 3.4]}}]}, {"minimum_eV": 0.46, "height_A": 0.15, "nearest_neighbours_A": {"O": [1.99], "Se": [2.57, 2.73, 2.75, 2.96], "Mo": [2.6, 2.64, 2.92, 3.19]}}, {"hop": "climbed", "top_eV": 1.7, "images_height_A": [0.15, -0.13, -0.56, -1.31, -1.67, -1.75, -1.81, -2.33, -2.66], "images_eV": [0.46, 0.18, 1.23, 1.54, 1.7, 0.89, 0.71, 0.64, 0.07], "images_cell_moment_muB": [0.0, 0.0, 0.0, 0.0, 2.0, 0.0, 0.0, 2.0, 2.0], "its_dips_relaxed": [{"minimum_eV": 0.15, "height_A": -0.05, "nearest_neighbours_A": {"O": [1.99], "Se": [2.52, 2.83, 2.83, 2.95, 2.95], "Mo": [2.54, 2.88, 2.88, 3.4, 3.4]}}]}, {"minimum_eV": 0.07, "height_A": -2.66, "nearest_neighbours_A": {"O": [1.98], "Se": [2.35, 2.62, 2.62], "Mo": [3.09, 3.09]}}, {"hop": "climbed", "top_eV": 1.17, "images_height_A": [-2.66, -2.45, -1.83, -1.91, -2.33], "images_eV": [0.07, 0.35, 1.17, 0.64, -0.05], "images_cell_moment_muB": [2.0, 2.0, 0.0, 0.0, 0.0]}, {"minimum_eV": -0.05, "height_A": -2.33, "nearest_neighbours_A": {"Se": [2.36, 2.72, 2.72], "Mo": [2.82, 2.82, 3.29]}}, {"hop": "climbed", "top_eV": 1.93, "images_height_A": [-2.33, -2.33, -2.35, -2.4, -2.51, -2.48, -2.57, -2.61], "images_eV": [-0.05, -0.01, 0.16, 0.5, 1.21, 1.76, 1.93, 1.92], "images_cell_moment_muB": [0.0, 0.0, 0.0, 2.0, 2.0, 2.0, 2.0, 2.0]}, {"minimum_eV": 1.92, "height_A": -2.61, "nearest_neighbours_A": {"Se": [2.39, 2.53, 2.53], "Mo": [2.71]}}], "crosses_this_far_from_the_axis_A": 1.2, "higher_paths_tops_eV": [2.34]}, "structures": {"about": "Cartesian positions in Å, from r²SCAN+rVV10, of the guest and of 24 of the sheet's atoms about its way.", "cell": [[14.866, 8.583, 0.0], [-14.866, 8.583, 0.0], [0.0, 0.0, 17.0]], "empty": ["Mo 3.28 -1.89 -0.03", "Mo 1.55 0.89 -0.09", "Se 3.20 0.01 1.62", "Se 3.30 0.01 -1.68", "Se -4.94 2.85 1.67", "Se -4.96 2.86 -1.65", "Mo -1.55 0.89 -0.10", "O 0.00 0.00 0.93", "Se 0.00 0.00 -1.90", "Mo -3.29 3.79 0.00", "Se -1.61 2.77 1.62", "Se -1.66 2.85 -1.68", "Mo 0.00 3.79 -0.03", "Se 1.61 2.77 1.62", "Se 1.66 2.85 -1.68", "Mo -3.28 -1.90 -0.03", "Se -1.59 -2.78 1.62", "Se -1.64 -2.86 -1.68", "Mo 0.00 -1.78 -0.10", "Se 1.59 -2.78 1.62", "Se 1.64 -2.86 -1.68", "Mo -4.93 0.96 0.00", "Se -3.20 0.01 1.62", "Se -3.30 0.01 -1.68"], "landing_from_above": ["Hf -0.90 0.52 2.20", "Mo 3.33 -1.92 -0.04", "Mo 1.70 0.86 0.03", "Se 3.38 -0.05 1.66", "Se 3.31 0.01 -1.68", "Se -4.98 2.88 1.60", "Se -4.97 2.87 -1.71", "Mo -1.97 1.13 -0.12", "O 0.57 -0.33 1.37", "Se -0.11 0.06 -1.56", "Mo -3.33 3.85 -0.06", "Se -1.69 2.97 1.74", "Se -1.64 2.99 -1.74", "Mo -0.01 3.82 0.03", "Se 1.60 2.76 1.71", "Se 1.64 2.81 -1.60", "Mo -3.31 -1.90 0.03", "Se -1.59 -2.77 1.71", "Se -1.61 -2.82 -1.60", "Mo 0.10 -1.90 0.03", "Se 1.73 -2.90 1.66", "Se 1.65 -2.87 -1.68", "Mo -5.00 0.95 -0.06", "Se -3.42 -0.02 1.73", "Se -3.41 -0.07 -1.74"], "landing_from_below": ["Hf -1.37 0.79 -2.87", "Mo 3.30 -1.91 -0.05", "Mo 1.57 0.90 -0.24", "Se 3.15 0.03 1.55", "Se 3.44 0.02 -1.70", "Se -4.95 2.86 1.72", "Se -5.01 2.89 -1.61", "Mo -1.74 1.00 -0.19", "O -0.07 0.04 0.56", "Se 0.69 -0.39 -2.60", "Mo -3.34 3.82 0.04", "Se -1.59 2.81 1.59", "Se -1.70 3.06 -1.78", "Mo 0.02 3.82 -0.08", "Se 1.58 2.71 1.53", "Se 1.69 2.88 -1.76", "Mo -3.30 -1.93 -0.08", "Se -1.56 -2.73 1.53", "Se -1.65 -2.91 -1.76", "Mo 0.01 -1.81 -0.24", "Se 1.55 -2.75 1.55", "Se 1.71 -2.99 -1.70", "Mo -4.98 0.98 0.04", "Se -3.23 -0.02 1.59", "Se -3.50 -0.06 -1.78"], "deepest_minimum": ["Hf -1.55 1.01 -0.62", "Mo 3.31 -1.89 -0.08", "Mo 1.60 0.90 -0.19", "Se 3.21 0.02 1.56", "Se 3.37 0.02 -1.74", "Se -4.90 2.89 1.62", "Se -4.97 2.82 -1.65", "Mo -2.03 -0.22 1.61", "O -0.10 0.02 0.79", "Se 0.19 -0.12 -2.14", "Mo -3.30 3.82 -0.09", "Se -1.64 2.67 1.48", "Se -1.67 3.14 -1.99", "Mo 0.01 3.81 -0.14", "Se 1.59 2.77 1.53", "Se 1.69 2.87 -1.76", "Mo -3.21 -1.88 -0.11", "Se -1.53 -2.72 1.71", "Se -1.62 -2.89 -1.76", "Mo 0.03 -1.84 -0.19", "Se 1.61 -2.76 1.56", "Se 1.69 -2.90 -1.74", "Mo -4.85 0.92 0.03", "Se -3.77 0.27 2.98", "Se -3.46 -0.08 -1.92"], "top_of_the_path": ["Hf -1.29 0.74 -2.83", "Mo 3.30 -1.90 -0.05", "Mo 1.56 0.91 -0.24", "Se 3.15 0.03 1.56", "Se 3.43 0.03 -1.69", "Se -4.95 2.86 1.73", "Se -5.01 2.89 -1.61", "Mo -1.69 0.97 -0.17", "O -0.04 0.02 0.60", "Se 0.77 -0.44 -2.79", "Mo -3.35 3.81 0.05", "Se -1.59 2.81 1.60", "Se -1.70 3.02 -1.75", "Mo 0.02 3.82 -0.07", "Se 1.59 2.71 1.54", "Se 1.68 2.88 -1.77", "Mo -3.30 -1.93 -0.07", "Se -1.56 -2.73 1.54", "Se -1.66 -2.90 -1.77", "Mo -0.01 -1.81 -0.24", "Se 1.55 -2.74 1.56", "Se 1.69 -2.99 -1.69", "Mo -4.98 0.99 0.05", "Se -3.23 -0.02 1.60", "Se -3.46 -0.04 -1.75"]}, "run_times": ["relaxation with r²SCAN+rVV10 in our DFT code (3 atoms): 7 s on 8 vCPUs (AMD EPYC).", "starting structures, relaxed by the learned potential PET-MAD-S 1.6 (81 atoms): 52 s on 4 vCPUs (AMD EPYC).", "r²SCAN+rVV10 relaxations in our DFT code, with searches for lower electronic states, 20 runs (81 to 82 atoms): 172 to 3,215 s each on 16 vCPUs (AMD EPYC, AMD EPYC 9755, Intel Xeon).", "a search for resting places and paths, by the learned potential PET-MAD-S 1.6 (82 atoms): 1,943 s on 8 vCPUs (Intel Xeon).", "r²SCAN+rVV10 climbing elastic band in our DFT code, with a search for lower electronic states at its top, 8 runs (82 atoms): 1,152 to 9,977 s each on 16 vCPUs (AMD EPYC, AMD EPYC 9755, Intel Xeon).", "single points in our DFT code, with searches for lower electronic states, by r²SCAN+rVV10, rev-vdW-DF2, RPBE, 6 runs (1 to 82 atoms): 83 to 6,162 s each on 16 vCPUs (AMD EPYC, Intel Xeon).", "HSE06+rVV10 single point in our DFT code, started from r²SCAN+rVV10's, with searches for lower electronic states, 4 runs (82 atoms): 66 to 129 s each on one H100.", "single points in our DFT code, with searches for lower electronic states, by r²SCAN+rVV10 (81 atoms): 505 s on 16 vCPUs (Intel Xeon).", "HSE06+rVV10 single point in our DFT code, started from r²SCAN+rVV10's, with searches for lower electronic states, 2 runs (1 to 81 atoms): 14 to 54 s each on one H200.", "r²SCAN+rVV10 relaxation of the solid metal in our DFT code (2 atoms): 25 s on 8 vCPUs (AMD EPYC)."]}